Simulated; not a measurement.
{"formula": "Na3Sr2NpO6", "space_group": "C2/m", "property": "refractive index and optical absorption", "method": {"name": "r²SCAN by independent particles, moved to HSE06's gap, without excitons, local fields, phonons or spin–orbit coupling", "program": "dft", "known_error": "We have no test on magnets, and in our tests on 54 other crystals with direct gaps over 1.2 eV, it missed the refractive index measured below the gap by 3% on average."}, "notes": ["Spin–orbit coupling, which is left out, splits a partly filled f shell, and may change the gap and this spectrum markedly.", "The onsets share the error of HSE06's gap. We have no test on such magnets, and in our tests on four magnetic dioxides of actinides HSE06 missed the measured gap by 0.3 eV on average.", "Coordinates of k are in the reciprocal axes of the conventional cell.", "The remaining notes are on the crystal's structure and ground state.", "A partly filled 5f shell has several states in r²SCAN, and a calculation can end in one that is up to 0.1 eV per atom above the lowest, with another gap and another ranking of the magnetic orders.", "The ground state's moments on neptunium are the spins alone, without the orbital moments that spin–orbit coupling brings. The real moments on neptunium, and their order, may be quite different, or they may vanish.", "r²SCAN puts the filled 5f levels of neptunium too high and the empty ones too low, so the real gap may be much wider than r²SCAN's, as it was by 1.5 to 2 eV in our tests of three dioxides.", "With spin–orbit coupling a gap in r²SCAN is usually too narrow, so it needn't be nearer the real one than the gap without.", "r²SCAN can choose the wrong magnetic order, or give one to a crystal that really has none."], "caution": "Some of these results are doubtful; see the notes after them.", "values": {"refractive_index_at_long_wavelengths": 1.78, "electronic_permittivity": 3.18, "refractive_index_at_589_nm": 1.81, "refractive_index_at_589_nm_by_polarisation": {"nearly perpendicular to the ab plane": 1.77, "at 5° from a": 1.83, "along b": 1.84}, "birefringence_at_long_wavelengths": 0.061, "birefringence_at_589_nm": 0.067, "abbe_number": 35, "onset_of_direct_absorption_at_1_per_μm_eV": 3.28, "onset_above_band_gap_eV": 0.16, "onset_of_direct_absorption_at_10_per_μm_eV": 5.58, "direct_absorption_at_589_nm_per_μm": 0, "efficiency_of_an_ideal_solar_cell_0.5_μm_thick_by_direct_absorption_percent": 1.3}, "structure": {"cell": {"a": 6.171, "b": 10.715, "c": 5.875, "beta": 110.31}, "sites": [["Na", "2a", 0, 0, 0], ["Na", "4g", 0, 0.3456, 0], ["Sr", "4h", 0, 0.1681, 0.5], ["Np", "2d", 0, 0.5, 0.5], ["O", "4i", 0.2773, 0, 0.7112], ["O", "8j", 0.2202, 0.3548, 0.7227]], "relaxed_in": "r²SCAN", "starting_structure": "a calculated one from the Alexandria database"}, "ground_state": {"method": "r²SCAN", "program": "dft", "energy_above_hull_meV_per_atom": 17, "magnetic_order": "ferromagnetic", "kind_of_order_is_decided_in_this_method": false}, "notes_on_the_results": {"notes": ["Every transition is moved up by 2.04 eV, which makes the least direct gap 3.24 eV, as in HSE06. The band gap in HSE06 is 3.12 eV, and without phonons nothing is absorbed between the two.", "The transition across r²SCAN's least direct gap, at the zone-boundary point k = (0, 0, 0.5), is forbidden or nearly so: its Kane energy 2|p|²/m is under 0.01 eV. No transition at that point up to 3.0 eV higher has a mean Kane energy of 1 eV.", "Some polarisation reaches 1 per μm at 3.26 eV, and at 3.45 eV all of them do, a spread of 0.19 eV. The first polarisation lies at 33° from c and the last at 42° from a, 36° apart. In between, the strongest absorption falls back to 0.75 per μm, at 3.38 eV.", "Up to 10 eV, the mean ε₂, smoothed by 0.1 eV, has peaks of 1.8 at 6.1 eV, 3.6 at 7.9 eV and 3.6 at 8.4 eV.", "Sunlight (AM1.5G) offers 1.3 mA/cm² above the band gap of 3.12 eV, of which a film 500 nm thick on a mirror, with no reflection at its front, absorbs 0.5 by direct transitions. With only the radiative loss of a perfect absorber with that gap, a film's efficiency would be 1.3%. That is as uncertain as the absorption near the edge.", "The shift exceeds the gap that it corrects, so the strength of the absorption near the edge is uncertain. Where that absorption is strong, the index is uncertain too, even at long wavelengths. In a magnet one shift for all transitions is crude, and those within an ion's own shell, which colour many such crystals, are missing. With Np, spin–orbit coupling could lower the edge by anything from almost nothing to about 1.2 eV, and no value from this spectrum is corrected for that. If p, d or f levels of Np form a band edge, spin–orbit coupling mixes them, which can brighten a weak or forbidden transition, though not one that parity forbids, and can shrink the spread between polarisations. r²SCAN misplaces the f levels of Np, so the transitions from or to them are unreliable.", "The remaining notes are on the crystal's structure and ground state.", "The magnetic order is undecided, since the lowest states are too close to rank with confidence."]}, "run_times": {"this_property": ["HSE06 single point with band energies, 2 runs (12 atoms, 36 k-points, bands at 4 k-points, spin-polarised): 3.5 min each on 16 vCPUs.", "PBEsol+U single point, 2 runs (12 atoms, 20 k-points, spin-polarised): 16 to 32 s each on 4 vCPUs (Intel Xeon).", "PBEsol+U search for the lowest filling of the orbitals (12 atoms, 20 k-points, spin-polarised, light settings): 61 s on 4 vCPUs (Intel Xeon).", "r²SCAN single point with independent-particle optics, 2 runs (12 atoms, 240 k-points, spin-polarised): 29 s (1 k-point for the optics, 39 empty bands) and 5.7 min (61 empty bands, k·p interpolation between the k-points) on 16 vCPUs (Intel Xeon).", "Together these used 3.6 vCPU-hours."]}}